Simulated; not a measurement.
{"formula": "Lu2GeO5", "space_group": "P2_1/c", "property": "phonon spectrum", "method": {"name": "harmonic phonons by finite displacements in r²SCAN", "program": "The DFT code for the forces and phonopy 4.13 for the interpolation, with our own scripts for the force constants and sums", "known_error": "In our tests of r²SCAN on insulators without moments, the highest optical frequency at Γ, without any longitudinal shift, was typically 1.3% from the measured one (91 crystals) and the entropy at 298 K 1.2% (62), with nine in ten within about 6 and 4%, but one soft polar mode was 30% too low."}, "notes": ["The force constants are from frozen waves at 8 distinct wavevectors, on a superlattice that is at least 13 Å across.", "The LO–TO splitting is from Born charges and ε∞ found by perturbation theory with r²SCAN.", "The optical frequencies at Γ are without the shift of the longitudinal modes.", "The sums over the modes are given whether or not the crystal survives to each temperature, and leave out anharmonicity and thermal expansion.", "An instability between the calculated wavevectors could be missed, as could a weak one to a uniform strain.", "The Debye temperature is that of a Debye spectrum with the same mean frequency, and can lie far from the usual one, which rests on the sound waves.", "The dispersion's lines are in the reciprocal axes of the conventional cell, and run from Γ up to the wave that doubles the primitive cell. A point with * is interpolated, which is least sure for the lowest branches, and can make a real mode imaginary. At ζ = 0 the longitudinal modes have their shift for that direction. Only the lowest and the highest modes are listed, and … stands for the rest.", "Wavevectors q are in the reciprocal axes of the conventional cell.", "The remaining notes are on the crystal's structure and ground state.", "The gap in r²SCAN is typically 20 to 30% too narrow, by our tests."], "structure": {"cell": {"a": 9.167, "b": 6.793, "c": 6.652, "beta": 98.05}, "sites": [["Lu", "4e", 0.0324, 0.1193, 0.2262], ["Lu", "4e", 0.3478, 0.1433, 0.9744], ["Ge", "4e", 0.3002, 0.6039, -0.0203], ["O", "4e", 0.1073, 0.648, 0.969], ["O", "4e", 0.1049, 0.1196, 0.9115], ["O", "4e", 0.281, 0.0672, 0.2734], ["O", "4e", 0.3632, 0.0744, 0.6583], ["O", "4e", 0.404, 0.6835, 0.4853]], "relaxed_in": "r²SCAN", "starting_structure": "a calculated one from the Open Quantum Materials Database"}, "values": {"has_imaginary_modes": false, "highest_frequency_cm-1": 869, "optical_frequencies_at_gamma_cm-1": [63, 68, 79, 82, 84, 88, 90, 97, 110, 114, 115, 120, 124, 131, 133, 135, 136, 143, 152, 162, 162, 163, 165, 176, 181, 182, 188, 195, 198, 205, 217, 221, 222, 223, 229, 232, 242, 258, 265, 273, 278, 287, 289, 295, 295, 308, 310, 322, 326, 334, 359, 361, 367, 368, 371, 379, 387, 390, 397, 403, 410, 417, 426, 431, 438, 447, 459, 467, 473, 481, 492, 495, 509, 530, 535, 550, 575, 681, 685, 689, 692, 724, 745, 747, 748, 774, 779, 792, 803, 822, 837, 846, 850], "highest_longitudinal_frequency_at_gamma_cm-1": 858, "frequencies_at_zone_boundary_cm-1": {"q = (1/2, 0, 0)": [23, 49, 57, 58, 79, 82, 83, 85, 85, 89, 89, 92, 111, 113, 120, 122, 125, 130, 138, 141, 145, 148, 161, 163, 163, 163, 171, 175, 185, 196, 201, 207, 219, 219, 220, 220, 224, 226, 233, 234, 248, 264, 280, 283, 285, 289, 289, 295, 306, 310, 323, 329, 336, 359, 363, 364, 367, 381, 390, 393, 406, 406, 410, 418, 423, 424, 434, 451, 453, 457, 475, 479, 483, 487, 512, 518, 533, 548, 549, 577, 680, 690, 692, 692, 746, 746, 746, 757, 774, 793, 802, 804, 822, 836, 847, 849], "q = (0, 0, 1/2)": [50, 50, 68, 68, 86, 86, 88, 88, 96, 96, 107, 107, 117, 117, 125, 125, 133, 133, 138, 138, 150, 150, 160, 160, 163, 163, 176, 176, 187, 187, 197, 197, 212, 212, 220, 220, 232, 232, 239, 239, 257, 257, 274, 274, 281, 281, 297, 297, 316, 316, 332, 332, 354, 354, 360, 360, 373, 373, 378, 378, 397, 397, 407, 407, 426, 426, 441, 441, 458, 458, 465, 465, 493, 493, 508, 508, 543, 543, 560, 560, 689, 689, 706, 706, 758, 758, 768, 768, 777, 777, 804, 804, 826, 826, 838, 838], "q = (1/2, 1/2, 0)": [61, 61, 65, 65, 81, 81, 88, 88, 105, 105, 111, 111, 112, 112, 118, 118, 137, 137, 144, 144, 147, 147, 153, 153, 170, 170, 180, 180, 187, 187, 189, 189, 208, 208, 216, 216, 228, 228, 232, 232, 258, 258, 274, 274, 290, 290, 292, 292, 309, 309, 337, 337, 345, 345, 368, 368, 377, 377, 390, 390, 397, 397, 401, 401, 414, 414, 439, 439, 459, 459, 467, 467, 500, 500, 526, 526, 538, 538, 569, 569, 679, 679, 704, 704, 722, 722, 749, 749, 773, 773, 812, 812, 832, 832, 867, 867], "q = (0, 1/2, 0)": [62, 62, 69, 69, 77, 77, 92, 92, 105, 105, 109, 109, 115, 115, 118, 118, 130, 130, 141, 141, 150, 150, 153, 153, 170, 170, 176, 176, 182, 182, 196, 196, 216, 216, 218, 218, 226, 226, 236, 236, 267, 267, 277, 277, 281, 281, 294, 294, 310, 310, 334, 334, 350, 350, 364, 364, 374, 374, 383, 383, 394, 394, 403, 403, 429, 429, 433, 433, 453, 453, 473, 473, 494, 494, 529, 529, 536, 536, 565, 565, 679, 679, 704, 704, 723, 723, 750, 750, 774, 774, 811, 811, 832, 832, 868, 868], "q = (0, 1/2, 1/2)": [65, 65, 82, 82, 87, 87, 93, 93, 102, 102, 107, 107, 115, 115, 130, 130, 138, 138, 145, 145, 158, 158, 167, 167, 174, 174, 175, 175, 178, 178, 188, 188, 215, 215, 219, 219, 229, 229, 234, 234, 268, 268, 269, 269, 287, 287, 289, 289, 321, 321, 322, 322, 348, 348, 356, 356, 371, 371, 372, 372, 403, 403, 406, 406, 427, 427, 436, 436, 454, 454, 461, 461, 504, 504, 518, 518, 544, 544, 555, 555, 694, 694, 701, 701, 744, 744, 758, 758, 782, 782, 811, 811, 828, 828, 849, 849], "q = (1/2, 1/2, 1/2)": [65, 65, 82, 82, 94, 94, 96, 96, 105, 105, 109, 109, 110, 110, 128, 128, 137, 137, 140, 140, 156, 156, 164, 164, 170, 170, 180, 180, 183, 183, 193, 193, 211, 211, 217, 217, 232, 232, 232, 232, 258, 258, 279, 279, 280, 280, 289, 289, 320, 320, 323, 323, 352, 352, 353, 353, 369, 369, 375, 375, 394, 394, 414, 414, 418, 418, 437, 437, 458, 458, 466, 466, 512, 512, 514, 514, 541, 541, 558, 558, 694, 694, 699, 699, 746, 746, 757, 757, 782, 782, 813, 813, 827, 827, 847, 847], "q = (1/2, 0, 1/2)": [67, 67, 75, 75, 81, 81, 88, 88, 95, 95, 96, 96, 120, 120, 127, 127, 133, 133, 140, 140, 142, 142, 163, 163, 165, 165, 172, 172, 186, 186, 201, 201, 216, 216, 220, 220, 225, 225, 232, 232, 248, 248, 282, 282, 284, 284, 295, 295, 306, 306, 342, 342, 352, 352, 367, 367, 368, 368, 375, 375, 391, 391, 406, 406, 427, 427, 452, 452, 457, 457, 467, 467, 496, 496, 503, 503, 542, 542, 562, 562, 689, 689, 709, 709, 754, 754, 766, 766, 781, 781, 804, 804, 826, 826, 836, 836]}, "dispersion_cm-1": {"(ζ, 0, 0)": {"ζ = 0": [0, 0, 0, 63, 68, 79, 82, 84, 88, 90, 97, 110, 114, 115, 120, 124, 131, "…", 805, 822, 837, 846, 850], "ζ = 1/4*": [15, 28, 47, 62, 67, 79, 81, 84, 84, 90, 97, 105, 111, 114, 119, 124, "…", 805, 822, 836, 846, 850], "ζ = 1/2": [23, 49, 57, 58, 79, 82, 83, 85, 85, 89, 89, 92, 111, 113, 119, "…", 804, 822, 836, 847, 849]}, "(0, ζ, 0)": {"ζ = 0": [0, 0, 0, 63, 68, 79, 82, 84, 88, 90, 97, 110, 114, 115, 120, 125, 131, "…", 805, 837, 846, 850, 858], "ζ = 1/4*": [35, 37, 67, 70, 75, 77, 85, 88, 95, 100, 100, 106, 110, 114, 121, "…", 810, 833, 837, 859, 866], "ζ = 1/2": [62, 62, 69, 69, 77, 77, 92, 92, 105, 105, 109, 109, 115, 115, 118, 118, 130, 130, 141, 141, 150, 150, 153, 153, 170, 170, 176, 176, 182, 182, "…", 750, 750, 774, 774, 811, 811, 832, 832, 868, 868]}, "(0, 0, ζ)": {"ζ = 0": [0, 0, 0, 63, 68, 79, 84, 87, 88, 90, 97, 110, 114, 115, 120, 124, 131, "…", 803, 822, 837, 846, 855], "ζ = 1/4*": [29, 37, 58, 60, 81, 83, 89, 90, 95, 97, 101, 106, 111, 115, 115, "…", 803, 821, 836, 839, 849], "ζ = 1/2": [50, 50, 68, 68, 86, 86, 88, 88, 96, 96, 107, 107, 117, 117, 125, 125, 133, 133, 138, 138, 150, 150, 160, 160, 163, 163, 175, 175, 187, 187, "…", 768, 768, 777, 777, 804, 804, 826, 826, 838, 838]}}, "density_of_states": {"bin_width_cm-1": 50, "percent_of_modes": [1, 9, 12, 11, 9, 8, 5, 9, 7, 6, 5, 2, 0, 3, 3, 4, 5, 1]}, "mean_frequency_cm-1": 355, "mean_frequency_by_element_cm-1": {"Lu": 137, "Ge": 304, "O": 452}, "debye_temperature_of_the_mean_frequency_K": 680, "widest_gap_cm-1": 100, "branch_groups": [{"branches": 80, "range_cm-1": [0, 578], "kinetic_energy_percent": {"O": 57, "Lu": 30, "Ge": 13}}, {"branches": 12, "range_cm-1": [678, 813], "kinetic_energy_percent": {"O": 89, "Ge": 11}}, {"branches": 4, "range_cm-1": [821, 869], "kinetic_energy_percent": {"O": 91}}], "zero_point_energy_meV_per_atom": 66.0, "vibrational_free_energy_meV_per_atom": {"50 K": 66, "100 K": 64, "200 K": 54, "298 K": 36, "600 K": -55, "1000 K": -231}, "vibrational_entropy_J_per_K_mol_atoms": {"50 K": 1.6, "100 K": 5.7, "200 K": 14.0, "298 K": 20.9, "600 K": 35.9, "1000 K": 48.0}, "isochoric_heat_capacity_J_per_K_mol_atoms": {"50 K": 3.5, "100 K": 8.7, "200 K": 15.5, "298 K": 19.1, "600 K": 23.0, "1000 K": 24.2}, "isochoric_specific_heat_at_298_K_J_per_g_K": 0.304, "mean_on_site_force_constant_N_per_m": {"Lu": 248, "Ge": 583, "O": 234}, "rms_displacement_along_one_axis_at_298_K_Å": {"Lu": 0.066, "Ge": 0.062, "O": 0.083}, "rms_displacement_along_one_axis_at_0_K_Å": {"Lu": 0.03, "Ge": 0.034, "O": 0.056}, "rms_displacement_by_axis_at_298_K_Å": {"Lu": {"a": 0.067, "b": 0.062, "c": 0.069}, "Ge": {"a": 0.064, "b": 0.055, "c": 0.068}, "O": {"a": 0.085, "b": 0.075, "c": 0.087}}}, "ground_state": {"method": "r²SCAN", "program": "dft", "energy_above_hull_meV_per_atom": 13, "magnetic_order": "none"}, "notes_on_the_results": {"notes": ["The zone's boundary is listed only where a wave doubles the cell. The softest mode there has 73% of its kinetic energy on Lu, 14% on Ge and 13% on O, and moves the atoms mostly along c."]}, "run_times": {"this_property": ["r²SCAN single point (32 atoms, 32 k-points): 46 s on 4 vCPUs (AMD EPYC).", "r²SCAN single point, 218 runs: from 12 s (32 atoms, 32 k-points) to 53 s (64 atoms, 16 k-points) on 16 vCPUs (AMD EPYC), summing to 1.8 h.", "r²SCAN DFPT permittivity and Born charges with their ground state (32 atoms, 24 k-points, further k-points of its own for the field's response): 55 s on 16 vCPUs (AMD EPYC).", "phonopy, phonon spectrum and thermal properties from given force constants (32 atoms): 9 s on 4 vCPUs (AMD EPYC).", "phonopy, phonon density of states from given force constants (32 atoms): 4 s on 4 vCPUs (AMD EPYC).", "phonopy, phonon dispersion from given force constants (32 atoms): 2 s on 4 vCPUs (AMD EPYC).", "Together these used 29 vCPU-hours."]}}